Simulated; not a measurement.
{"formula": "BaCo3O6", "space_group": "C2/m", "property": "surface energy and band edges", "of": {"face": "(0 1 0)", "termination": "CoO2, with BaCoO2 at 1.40 Å beneath it as cut"}, "method": {"name": "r²SCAN+U (U = 2.3 eV on Co) on a slab", "program": "dft", "known_error": "Magnets with a gap are untested, and on ten faces of other crystals ionisation energies were on average 0.8 eV too low in r²SCAN and 0.4 eV off in HSE06, and up to 1.7 and 1.1 too low. No slab in those tests had a U."}, "notes": ["The band edges are the crystal's own, and leave out the face's states in the gap.", "The moments are sizes, for each element's outermost atoms, however deep those lie. Each is within a sphere whose radius is about 0.4 of its atom's shortest bond, so a change in that bond at the face changes the value by that alone.", "The cut breaks 13.3 Co–O (1.90 Å) bonds per nm², for the two new faces together.", "The slab is bare and stoichiometric. A learned potential (PET-OMat) chose its cut and starting positions, from which r²SCAN+U relaxed it, with its middle held. A reconstruction may have been missed.", "The remaining notes are on the crystal's structure and ground state.", "In our tests on oxides, the gap in r²SCAN with a U missed measured ones by 0.5 eV on average, and was about as often too wide as too narrow.", "r²SCAN+U can choose the wrong magnetic order, or give one to a crystal that really has none."], "caution": "Some of these results are doubtful; see the notes after them.", "structure": {"cell": {"a": 4.897, "b": 8.451, "c": 6.326, "beta": 103.55}, "sites": [["Ba", "2a", 0, 0, 0], ["Co", "2d", 0, 0.5, 0.5], ["Co", "4h", 0, 0.1674, 0.5], ["O", "4i", 0.2199, 0, 0.6576], ["O", "8j", 0.2128, 0.3347, 0.6595]], "relaxed_in": "r²SCAN+U (U = 2.3 eV on Co)", "starting_structure": "a guess, made by putting other elements into another crystal's structure, and relaxing or resizing it with learned potentials", "slab": {"atoms": 60, "thickness_A": 25.4, "surface_cell": {"a": 4.9, "b": 6.33, "gamma": 103.5}}}, "values": {"surface_energy_J_per_m2": 1.28, "ionisation_energy_eV": 5.94, "electron_affinity_eV": 4.3, "gap_at_face_eV": 1.0, "filled_surface_states_above_valence_top_eV": 0.37, "empty_surface_states_below_conduction_bottom_eV": 0.27, "tensile_surface_stress_averaged_over_directions_N_per_m": -1.1, "outer_atoms_move_out_from_slab_middle_A": {"O": -0.09, "Co": -0.15}, "moment_within_spheres_of_topmost_atoms_μB": {"Co": 1.76}, "their_moment_within_spheres_in_the_crystal_μB": {"Co": 0.0}}, "ground_state": {"method": "r²SCAN+U", "program": "dft", "energy_above_hull_meV_per_atom": 0, "magnetic_order": "antiferromagnetic"}, "notes_on_the_results": {"notes": ["Those differ slightly, which adds to the error of any difference between the runs, and can by itself fail a check.", "The slab was started in the crystal's magnetic order, and no other was tried, but the spins of some Co atoms near a face turned over.", "A calculation of the band edges in HSE06 failed, since the slab's spins changed in one of its runs.", "In the slab's middle, the orbitals that have a U started from the crystal's own filling. Near its faces they went on from a thinner slab's, which had started from that too. The free atoms were slightly shaken. Some or all of the outer Co ions ended in another filling than the crystal's. The outer ions' other fillings weren't searched, and one may lie lower."]}, "run_times": {"this_property": ["The learned potential PET-OMat, first guess at the structure, which DFT may not use (20 atoms): 11 s on 4 vCPUs (AMD EPYC).", "The learned potential PET-OMat, screening and relaxations of candidate slabs, 4 runs: from 52 s (at most 96 atoms, 1 face) to 5.7 min (at most 200 atoms, 5 faces) on 16 vCPUs (AMD EPYC), summing to 12 min.", "r²SCAN+U relaxation in a fixed cell, 9 runs (spin-polarised): from 41 s (20 atoms, 54 k-points, 6 steps) to 17 min (100 atoms, 12 k-points, cell with vacuum, 7 steps) on 16 vCPUs (AMD EPYC), summing to 34 min.", "r²SCAN+U single point, 13 runs (spin-polarised): from 10 s (20 atoms, 60 k-points) to 6.3 min (100 atoms, 16 k-points, cell with vacuum) on 16 vCPUs (AMD EPYC), summing to 18 min.", "r²SCAN+U single point with band energies, 3 runs (spin-polarised, cell with vacuum): from 3.1 min (60 atoms, 15 k-points, bands at 29 k-points) to 12 min (100 atoms, 16 k-points, bands at 20 k-points) on 16 vCPUs (AMD EPYC), summing to 19 min.", "r²SCAN+U single point with band energies (20 atoms, 45 k-points, bands at 1 k-point, spin-polarised): 20 s on 4 vCPUs (AMD EPYC).", "HSE06 single point with band energies (20 atoms, 45 k-points, bands at 4 k-points, spin-polarised): 36 s on 16 vCPUs (AMD EPYC).", "HSE06 single point, with its SCF unconverged, 3 runs (6 k-points, spin-polarised, cell with vacuum): from 3.5 min (40 atoms) to 27 min (60 atoms) on 16 vCPUs (AMD EPYC), summing to 50 min.", "HSE06 single point, 2 runs (40 atoms, 6 k-points, spin-polarised, cell with vacuum): 33 min to 3.5 h each on 16 vCPUs (AMD EPYC).", "r²SCAN+U relaxation in a fixed cell, with its SCF unconverged (40 atoms, 12 k-points, spin-polarised, cell with vacuum, 15 steps): 57 min on 16 vCPUs (AMD EPYC).", "r²SCAN+U relaxation in a fixed cell (40 atoms, 12 k-points, spin-polarised, cell with vacuum, 7 steps): 56 min on 32 vCPUs (AMD EPYC).", "Together these used 146 vCPU-hours.", "These runs were for 3 cuts of its faces together."]}}